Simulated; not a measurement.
{"formula": "K2MgSnSe4", "space_group": "I-42m", "property": "refractive index and optical absorption", "method": {"name": "r²SCAN+rVV10 by independent particles, moved to HSE06's gap, without excitons, local fields, phonons or spin–orbit coupling", "program": "dft", "known_error": "In our tests on 54 crystals with direct gaps over 1.2 eV, it missed the refractive index measured below the gap by 3% on average, while Abbe numbers were about a quarter too high, and absorption near the edge was often only half the measured."}, "notes": ["The onsets share the error of HSE06's gap. In our tests on 150 semiconductors to which it gave 1 to 4 eV, HSE06 missed the measured gap by 0.3 eV on average, and was up to about 1 eV too narrow in ionic ones.", "The remaining notes are on the crystal's structure and ground state.", "The gap in r²SCAN+rVV10 is typically 20 to 30% too narrow, by our tests."], "caution": "Some of these results are doubtful; see the notes after them.", "values": {"refractive_index_at_long_wavelengths": 2.28, "electronic_permittivity": 5.2, "refractive_index_at_589_nm": 2.43, "refractive_index_at_589_nm_by_polarisation": {"across c": 2.36, "along c": 2.56}, "birefringence_at_long_wavelengths": 0.165, "birefringence_at_589_nm": 0.198, "abbe_number": 10, "onset_of_direct_absorption_at_1_per_μm_eV": 3.01, "onset_above_band_gap_eV": 0.07, "onset_of_direct_absorption_at_10_per_μm_eV": 3.33, "direct_absorption_at_589_nm_per_μm": 0, "efficiency_of_an_ideal_solar_cell_0.5_μm_thick_by_direct_absorption_percent": 4.3}, "structure": {"cell": {"a": 8.037, "c": 6.811}, "sites": [["K", "4c", 0, 0.5, 0], ["Mg", "2a", 0, 0, 0], ["Sn", "2b", 0, 0, 0.5], ["Se", "8i", 0.1709, 0.1709, 0.2582]], "relaxed_in": "r²SCAN+rVV10", "starting_structure": "a calculated one, made by putting other elements into a structure from the Materials Project or the Crystallography Open Database and relaxing it with the learned potential PET-OMat"}, "ground_state": {"method": "r²SCAN+rVV10", "program": "dft", "energy_above_hull_meV_per_atom": 0, "magnetic_order": "none"}, "notes_on_the_results": {"notes": ["Every transition is moved up by 0.48 eV, which makes the least direct gap 2.99 eV, as in HSE06. The band gap in HSE06 is 2.94 eV, and without phonons nothing is absorbed between the two.", "The transition across r²SCAN+rVV10's least direct gap, at Γ, is allowed: its Kane energy 2|p|²/m is 4.17 eV, as a mean over polarisations (6.3 across c and 0.00 along c). That is summed over the 2 transitions within about 0.03 eV of the lowest.", "Some polarisation reaches 1 per μm at 2.99 eV, and at 3.23 eV all of them do, a spread of 0.24 eV. By axis, it is first reached at 2.99 eV across c and 3.23 eV along c.", "Up to 10 eV, the mean ε₂, smoothed by 0.1 eV, has peaks of 4.8 at 3.7 eV, 9.2 at 5.3 eV and 8.4 at 6.9 eV.", "Sunlight (AM1.5G) offers 2.2 mA/cm² above the band gap of 2.94 eV, of which a film 500 nm thick on a mirror, with no reflection at its front, absorbs 1.8 by direct transitions. With only the radiative loss of a perfect absorber with that gap, a film's efficiency would be 4.3%.", "Spin–orbit coupling, which is left out, narrows the least direct gap by 0.14 eV, and may move the onsets by as much."]}, "run_times": {"this_property": ["HSE06 single point with band energies (8 atoms, 45 k-points, bands at 7 k-points): 64 s on 16 vCPUs (Intel Xeon).", "r²SCAN+rVV10 single point with independent-particle optics (8 atoms, 72 k-points, 36-point k-mesh for the optics, 93 bands, k·p interpolation between the k-points): 59 s on 4 vCPUs (Intel Xeon).", "r²SCAN+rVV10 single point with independent-particle optics (8 atoms, 72 k-points, 1 k-point for the optics, 18 empty bands): 29 s on 4 vCPUs (Intel Xeon).", "Together these used 23 vCPU-minutes."]}}